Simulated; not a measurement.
{"formula": "AgCu2PuCl8", "space_group": "P-1", "property": "magnetic ground state among collinear orders", "method": {"name": "r²SCAN+rVV10", "program": "dft", "known_error": "On compounds of Ce, Yb and the actinides in our tests, it told rightly whether a magnet has a net moment or is an antiferromagnet in 29 of 41, and gave moments to 30 of 43 that have no magnetic order."}, "notes": ["The moments are spins alone, and a site's is that within a sphere whose radius is about 0.4 of its atom's shortest bond.", "A label such as Cl1 counts that element's sites, in the structure's order.", "The values with spin–orbit coupling rest on a further run, with no atom moved and the spins started along c. All the others leave it out. A small change in an actinide's spin doesn't show that the coupling matters little.", "r²SCAN binds monovalent Cu in halides too weakly against divalent Cu and the metal, by 0.3 to 0.5 eV for each Cu atom in our tests against measurement. So it makes the real CuCl, CuBr and CuI unstable, and halides with less Cu too stable.", "A partly filled 5f shell has several states in r²SCAN, and a calculation can end in one that is up to 0.1 eV per atom above the lowest, with another gap and another ranking of the magnetic orders.", "The moments on plutonium are the spins alone, without the orbital moment, which opposes the spin and is usually as large or larger. The real moments on plutonium, and their order, may be quite different, or they may vanish.", "r²SCAN puts the filled 5f levels of plutonium too high and the empty ones too low, so the real gap may be much wider than r²SCAN's, as it was by 1.5 to 2 eV in our tests of three dioxides."], "caution": "Some of these results are doubtful; see the notes after them.", "values": {"magnetic_order": "ferrimagnetic", "kind_of_order_is_decided_in_this_method": true, "net_moment_μB_per_formula_unit": 3.0, "magnetisation_T": 0.12, "site_moments_μB": {"Ag": -0.06, "Cu": -0.35, "Pu": 3.94, "Cl1": -0.04, "Cl2": -0.03, "Cl3": -0.04, "Cl4": -0.1}, "with_spin_orbit": {"sizes_of_spin_moments_μB": {"Cu": 0.34, "Pu": 3.74}, "net_spin_moment_μB_per_formula_unit": 2.85}, "without_it_on_the_same_k_points": {"sizes_of_spin_moments_μB": {"Cu": 0.35, "Pu": 3.94}, "net_spin_moment_μB_per_formula_unit": 3.0}, "list_of_orders": [{"order": "the ground state's order (spins opposed in none of the Cu–Cu pairs at 2.94 Å, all of the Cu–Pu pairs at 4.08 Å, all at 4.37 Å and all at 5.65 Å)", "energy_meV_per_magnetic_atom": -17.0}, {"order": "spins opposed in none of the Cu–Cu pairs at 2.94 Å, none of the Cu–Pu pairs at 4.08 Å, all at 4.37 Å and all at 5.65 Å", "energy_meV_per_magnetic_atom": -11.3}, {"order": "spins opposed in none of the Cu–Cu pairs at 2.94 Å, none of the Cu–Pu pairs at 4.08 Å, all at 4.37 Å and none at 5.65 Å", "energy_meV_per_magnetic_atom": -9.5}, {"order": "parallel spins", "energy_meV_per_magnetic_atom": 0}, {"order": "spins opposed in all of the Cu–Cu pairs at 2.94 Å, all of the Cu–Pu pairs at 4.08 Å, all at 4.37 Å and all at 5.65 Å", "energy_meV_per_magnetic_atom": 116}]}, "structure": {"cell": {"a": 6.203, "b": 6.605, "c": 7.766, "alpha": 72.28, "beta": 89.17, "gamma": 75.62}, "sites": [["Ag", "1a", 0, 0, 0], ["Cu", "2i", 0.4404, 0.3669, 0.1739], ["Pu", "1b", 0, 0, 0.5], ["Cl", "2i", 0.1023, 0.2297, 0.6874], ["Cl", "2i", 0.0957, 0.2767, 0.1988], ["Cl", "2i", 0.4045, 0.7456, 0.5404], ["Cl", "2i", 0.4213, 0.7317, 0.0648]], "relaxed_in": "r²SCAN+rVV10", "starting_structure": "a calculated one from the Alexandria database"}, "ground_state": {"method": "r²SCAN+rVV10", "program": "dft", "energy_above_hull_meV_per_atom": 62}, "notes_on_the_results": {"notes": ["By their coarse meshes of k-points, the list's energies can be several meV off.", "This is the lowest state found from 15 collinear starts. The list's distances and energies, per Pu, are from rougher runs with fewer k-points, on the structure relaxed from parallel spins. With the full k-points, and relaxed only where that promised a gain, this state lies 17.3 meV per Pu below parallel spins. Relaxing this order promised next to no gain, so its structure is the one to which the parallel start relaxed. The list leaves out further states, from −1.9 up."]}}